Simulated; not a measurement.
{"formula": "BaAu10Al2", "space_group": "Fmmm", "property": "Mössbauer parameters", "of": {"nucleus": "197Au"}, "method": {"name": "r²SCAN", "program": "dft", "known_error": "Those of linear gold(I) were 11 to 38% too small, and those of square-planar gold(III) up to 1.9 mm/s off, most of all where the measured one is near zero."}, "notes": ["Spin–orbit coupling is left out, which can move the gradients at and beside Au. In our tests it moved some heavy elements' by next to nothing, and Bi's in Bi₂Se₃ by over half."], "structure": {"cell": {"a": 5.507, "b": 12.305, "c": 14.884}, "sites": [["Ba", "4a", 0, 0, 0], ["Au", "8e", 0.25, 0.25, 0], ["Au", "16m", 0, 0.115, 0.3737], ["Au", "16m", 0, 0.1613, 0.1748], ["Al", "8d", 0.25, 0, 0.25]], "relaxed_in": "r²SCAN", "starting_structure": "a guess, made by putting other elements into a known structure and scaling its cell"}, "values": {"sites": {"Au1": {"isomer_shift_mm_per_s": null, "quadrupole_splitting_mm_per_s": 3.37, "Vzz_1e21_V_per_m2": 29.9, "asymmetry": 0.62, "Vzz_axis": "at 70° to its shortest bond (to Au)"}, "Au2": {"isomer_shift_mm_per_s": null, "quadrupole_splitting_mm_per_s": -1.48, "Vzz_1e21_V_per_m2": -13.5, "asymmetry": 0.45, "Vzz_axis": "at 40° to its shortest bond (to Al)"}, "Au3": {"isomer_shift_mm_per_s": null, "quadrupole_splitting_mm_per_s": 1.48, "Vzz_1e21_V_per_m2": 13.0, "asymmetry": 0.67, "Vzz_axis": "at 82° to its shortest bond (to Al)"}}}, "ground_state": {"method": "r²SCAN", "program": "dft", "energy_above_hull_meV_per_atom": 18, "magnetic_order": "none"}, "notes_on_the_results": {"notes": ["The parameters are for atoms at rest. Velocities are for the γ ray of 77.3 keV. The splitting has the sign of eQVzz, for the ground level's tabulated quadrupole moment Q of +547 mb (Stone, IAEA, INDC(NDS)-0833, 2021). A site's number counts its element's sites in the structure's order.", "At Au1 the isomer shift comes out as +1.16 mm/s.", "At Au2 the isomer shift comes out as +1.97 mm/s.", "At Au3 the isomer shift comes out as +2.22 mm/s.", "By Löwdin's projections in the DFT code, Au1's d orbitals hold 9.73 electrons, and dxy + dx²−y² − (dxz + dyz)/2 − dz² is 0.00, with z along the axis of Vzz; Au2's d orbitals hold 9.71 electrons, and dxy + dx²−y² − (dxz + dyz)/2 − dz² is +0.04, with z along the axis of Vzz; Au3's d orbitals hold 9.72 electrons, and dxy + dx²−y² − (dxz + dyz)/2 − dz² is −0.05, with z along the axis of Vzz. These counts move charge from anions to cations, so they compare only between sites with like neighbours, and to about 0.03 electron. A positive imbalance makes Vzz more positive, but uneven p orbitals, which aren't counted, often outweigh it.", "The isomer shift is against a source in Pt, from the density at the nucleus by a straight line that is fitted to the measured shifts of 12 sites. It misses those by nearly a fifth of their range, so the shift isn't given as a value."]}, "run_times": {"this_property": ["r²SCAN single point with electric field gradients (13 atoms, 864 k-points): 3.1 min on 4 vCPUs (Intel Xeon).", "r²SCAN single point with electric field gradients on a coarser k-mesh as a check (13 atoms, 375 k-points): 33 s on 4 vCPUs (Intel Xeon).", "r²SCAN single point (13 atoms, 375 k-points): 13 s on 16 vCPUs (AMD EPYC).", "Together these used 18 vCPU-minutes."]}}